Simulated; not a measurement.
{"formula": "CuAuIn2S4", "space_group": "Fmm2", "property": "point defect", "of": {"defect": "Au on Cu's site"}, "method": {"name": "r²SCAN supercell at one k-point, searched from several starting structures in PBEsol, corrected for its size, and set against HSE06's band edges", "program": "VASP 6.6.1, with our DFT code for the band edges and the permittivity, and pydefect 0.10.1 for the correction"}, "notes": ["Charges from +2 to −2 were calculated, in a supercell of 48 atoms whose images lie 10.6 Å apart. There, at one mean-value k-point, away from Γ, VASP relaxed 16 defect structures with PBEsol, and then, with r²SCAN, the best at each charge that the defect held. A relaxation stops, often at its first step in the second functional, once it is predicted to gain under 4 meV more in the first or 8 meV in the second, and that gain is counted. One that runs out of steps may have up to 50 meV left. The size correction (after Kumagai and Oba) uses a static permittivity of 10.2 to 12.8 by axis.", "An electron that might trap itself beside it wasn't sought. Only the nearest neighbours are listed, so longer bonds may be left out.", "The remaining notes are on the crystal's structure and ground state.", "r²SCAN puts Cu's and Ag's filled d levels too high, so such a compound's gap is typically 0.6 to 1.1 eV too narrow, and can close."], "caution": "Some of these results are doubtful; see the notes after them.", "values": {"stable_charges": null, "transition_levels": null, "formation_energy_with_fermi_level_at_valence_band_top_eV": null, "formation_energy_with_fermi_level_in_mid_gap_eV": null}, "structure": {"cell": {"a": 7.994, "b": 7.987, "c": 11.441}, "sites": [["Cu", "4a", 0, 0, 0], ["Au", "4a", 0, 0, 0.4008], ["In", "8b", 0.25, 0.25, 0.2263], ["S", "8c", 0, 0.2469, 0.0972], ["S", "8d", 0.2151, 0, 0.8612]], "relaxed_in": "r²SCAN", "starting_structure": "a calculated one from the Alexandria database"}, "ground_state": {"method": "r²SCAN", "program": "our DFT code", "energy_above_hull_meV_per_atom": 51, "magnetic_order": "none"}, "notes_on_the_results": {"notes": ["The band edges are HSE06's, by our DFT code, 1.8 eV apart. Aligned by the mean electrostatic potential, HSE06's valence-band top lies 0.65 eV below r²SCAN's, and its conduction-band bottom 0.12 eV above r²SCAN's, whose gap is 0.98 eV with the supercell's settings. These values leave out spin–orbit coupling, which hardly changes the ground state's gap. Unless it is said below, a deep level stays put while those edges move, so its depth changes by that edge's shift.", "The defect's levels aren't settled, since at a charge of +2 the whole cell rearranged. Started from the same rearrangement, the perfect supercell gains nothing that matters in PBEsol, so the rearrangement is the defect's own, and reaches too far for this cell.", "The study goes on without counting those runs of the defect, so none of the numbers below is settled. That leaves no calculated state at a charge of +2, though one there may be stable. It may lie far lower, so any formation energy below may be far too high, and any charge beyond those that were calculated is a guess. The states that are counted give no level in the gap.", "At a charge of 0, it has 2 S at 2.31 Å, where Cu had 4 S at 2.26 to 2.34 Å (of which 2 S are now 3.10 Å away), and lies 1.0 Å off the site.", "Formation energy, not settled: 0.18 eV with the Fermi level in mid-gap (0.18 eV at the valence-band top and 0.18 eV at the conduction-band bottom), under the conditions of growth that favour the defect most, with chemical potentials, counted from the elements at 0 K, of −0.08 eV for Au and −0.51 eV for Cu, in equilibrium with solid AuInS₂ from OQMD and solid CuInS₂ from the Materials Project. These energies put the crystal 51 meV per atom above its competing phases of other formulas, so it is taken as level with them, which narrows the chemical potentials' range or fixes them.", "At a charge of +2 at least one starting structure didn't settle, or rearranged the whole cell, and is left out. Where Au has a partly filled d or f shell, its levels are less sure, since r²SCAN misplaces such a shell.", "These further numbers aren't settled. A state at a charge of +2 isn't counted, since the whole cell rearranged. If it is counted, then by r²SCAN's own states, at +2 and 0, the uncounted state at a charge of +2 misses being stable by 0.15 eV."], "on_the_method": {"known_error": "This sort of defect wasn't checked systematically, but donors' levels deeper than 0.1 eV were 0.4 eV from measured ones on average, and anion vacancies' 0.6 eV; formation energies were 0.5 eV off for Schottky and Frenkel pairs, nearly all in halides, and a like calculation of neutral oxygen vacancies was 0.8 eV off."}}, "run_times": {"this_property": ["Our DFT code, r²SCAN single point (8 atoms, 4×4×4 k-mesh): 11 s on 4 vCPUs (Intel Xeon).", "Our DFT code, HSE06 single point with band energies (8 atoms, 75 k-points, bands at 1 k-point): 56 s on 16 vCPUs (Intel Xeon).", "Our DFT code, r²SCAN single point with band energies (8 atoms, 5×5×5 k-mesh, bands at 4 k-points): 10 s on 4 vCPUs (Intel Xeon).", "Our DFT code, r²SCAN DFPT Γ-point phonons, permittivity and Born charges with their ground state (8 atoms, 128 k-points, 432-point k-mesh for the density and further k-points of its own for the field's response): 2.1 min on 16 vCPUs (Intel Xeon).", "pydefect, finite-size charge corrections, 14 runs: 2 to 3 s each on 4 vCPUs (AMD EPYC), summing to 37 s.", "Its runs, timed or not, include those on the perfect crystal, and any on an element, but not those behind its hull of competing phases."]}}